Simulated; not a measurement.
{"formula": "PdAg4Au7", "space_group": "P-1", "property": "Bader charges", "method": {"name": "r²SCAN, with Bader's analysis of the density", "program": "our DFT code", "known_error": "In our tests on over 100 crystals, our DFT code's and VASP's mean charges of an element differed by 0.01 e in the median, and by about 0.3 e at most, in perchlorates, where our DFT code's match a calculation with all the electrons."}, "notes": ["Sites are numbered by element in the order of the structure's list, and are given only where an element's atoms differ by 0.05 e or more.", "A Bader charge is not an oxidation state: in a salt it's usually smaller, and in an alloy it also counts how the atoms share the space.", "Our own script averages the atoms' charges, and gives any maximum of the density on a bond between two like atoms of a non-metal or metalloid to those atoms.", "Electrons between the atoms, as in an electride, count as an atom's unless the density has a maximum there.", "The values leave out spin–orbit coupling."], "structure": {"cell": {"a": 5.003, "b": 5.818, "c": 7.645, "alpha": 79.05, "beta": 70.93, "gamma": 89.91}, "sites": [["Pd", "1a", 0, 0, 0], ["Ag", "2i", 0.0001, 0.1661, 0.3328], ["Ag", "2i", 0.4988, 0.4166, 0.3339], ["Au", "1c", 0, 0.5, 0], ["Au", "2i", 0.0006, 0.6677, 0.3333], ["Au", "2i", 0.4949, 0.0821, 0.6671], ["Au", "2i", 0.4997, 0.2477, 1]], "relaxed_in": "r²SCAN", "starting_structure": "a calculated one from the Alexandria database"}, "values": {"mean_charges_e": {"Pd": 0.03, "Ag": 0.24, "Au": -0.14}, "charges_of_unlike_sites_e": {"Au1": -0.13, "Au2": -0.17, "Au3": -0.16, "Au4": -0.1}, "mean_basin_volumes_Å3": {"Pd": 15.9, "Ag": 15.5, "Au": 18.3}}, "ground_state": {"method": "r²SCAN", "program": "our DFT code", "energy_above_hull_meV_per_atom": 0, "magnetic_order": "none"}, "run_times": {"this_property": ["Our DFT code, r²SCAN single point with Bader charges (12 atoms, 480 k-points): 40 s on 16 vCPUs (AMD EPYC)."]}}